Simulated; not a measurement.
{"formula": "Pd4Cu5Al", "space_group": "P-1", "property": "Bader charges", "method": {"name": "r²SCAN, with Bader's analysis of the density", "program": "our DFT code", "known_error": "In our tests on over 100 crystals, our DFT code's and VASP's mean charges of an element differed by 0.01 e in the median, and by about 0.3 e at most, in perchlorates, where our DFT code's match a calculation with all the electrons."}, "notes": ["Sites are numbered by element in the order of the structure's list, and are given only where an element's atoms differ by 0.05 e or more.", "A Bader charge is not an oxidation state: in a salt it's usually smaller, and in an alloy it also counts how the atoms share the space.", "Our own script averages the atoms' charges, and gives any maximum of the density on a bond between two like atoms of a non-metal or metalloid to those atoms.", "Electrons between the atoms, as in an electride, count as an atom's unless the density has a maximum there."], "structure": {"cell": {"a": 4.367, "b": 5.238, "c": 6.165, "alpha": 75.86, "beta": 73.73, "gamma": 80.55}, "sites": [["Pd", "2i", 0.1849, 0.7934, 0.6126], ["Pd", "2i", 0.3828, 0.5997, 0.1999], ["Cu", "1a", 0, 0, 0], ["Cu", "2i", 0.2131, 0.2871, 0.603], ["Cu", "2i", 0.4108, 0.0893, 0.1962], ["Al", "1c", 0, 0.5, 0]], "relaxed_in": "r²SCAN", "starting_structure": "a calculated one from the Alexandria database"}, "values": {"mean_charges_e": {"Pd": -0.61, "Cu": 0.12, "Al": 1.88}, "charges_of_unlike_sites_e": {"Pd1": -0.56, "Pd2": -0.67, "Cu1": -0.05, "Cu2": 0.16, "Cu3": 0.15}, "mean_basin_volumes_Å3": {"Pd": 16.7, "Cu": 11.5, "Al": 6.2}}, "ground_state": {"method": "r²SCAN", "program": "our DFT code", "energy_above_hull_meV_per_atom": 30, "magnetic_order": "none"}, "run_times": {"this_property": ["Our DFT code, r²SCAN single point with Bader charges (10 atoms, 728 k-points): 39 s on 16 vCPUs (AMD EPYC)."]}}